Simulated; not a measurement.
{"series": "The intrinsic stacking fault on (1 1 1) in zinc-blende ZnS, by normal strain", "what_changes": "the normal strain", "about": "These values are gathered from the members' own records, and the series may have further members that aren't given here. A pair of members is compared in the methods that have both. The methods disagree on it if two put it in opposite orders, each by more than any stated margin, and it's otherwise too close to tell if one is within that margin. Signs are counted likewise. A percentage is null where the mean size is within the margin. Agreement between methods doesn't show that they're right.", "quantities": [{"quantity": "the fault's energy, in mJ/m²", "methods_and_checks": [{"for": ["−3% of normal strain", "+3% of normal strain"], "about": "r²SCAN relaxed a member in the DFT code, with plane waves and PAW, and any other functional is a single point on that structure, scaled to its own volume but for HSE06 and TASK. The strain lies along the normal, with the plane's lattice held. Every functional's energy is at r²SCAN's constant normal stress, and counts the work done against that, which is most of the strain's effect, so their agreement on it says little. Against measured intrinsic, I2 and single Shockley faults in 20 semiconductors, the median error was 10% (6 mJ/m²) in r²SCAN, 11% in HSE06, 18% in PBEsol and 29% in LDA. r²SCAN missed by a factor of 1.7 to 4.6 in ZnO, where it was low, and in GaN, InN, BeO, ZnS and ZnSe, where it was high. Other stackings' energies weren't checked. The effect of strain or of carriers hasn't been checked against measurements."}, {"for": ["none"], "about": "r²SCAN relaxed a member in the DFT code, with plane waves and PAW, and any other functional is a single point on that structure, scaled to its own volume but for HSE06 and TASK. Against measured intrinsic, I2 and single Shockley faults in 20 semiconductors, the median error was 10% (6 mJ/m²) in r²SCAN, 11% in HSE06, 18% in PBEsol and 29% in LDA. r²SCAN missed by a factor of 1.7 to 4.6 in ZnO, where it was low, and in GaN, InN, BeO, ZnS and ZnSe, where it was high. Other stackings' energies weren't checked."}], "members": [{"member": "−3% of normal strain", "r2SCAN": 22.1, "HSE06": 11.4, "PBEsol": 22.2, "LDA": 27.0}, {"member": "none", "r2SCAN": 12.4, "HSE06": 5.6, "PBEsol": 12.8, "LDA": 16.3}, {"member": "+3% of normal strain", "r2SCAN": 6.2, "HSE06": 2.1, "PBEsol": 7.0, "LDA": 9.5}], "agreement": {"margin": 2.0, "all methods": {"on_each_member's_sign": {"agree": 3, "disagree": 0}, "on_each_pair's_order": {"agree": 3, "disagree": 0}}, "HSE06 against r2SCAN": {"on_each_member's_sign": {"agree": 3, "disagree": 0}, "on_each_pair's_order": {"agree": 3, "disagree": 0}, "mean_difference": -7.2, "mean_absolute_difference_as_percent_of_the_mean_size": 53.1, "mean_absolute_difference_in_changes_between_members_as_percent_of_their_mean_size": 41.5}, "PBEsol against r2SCAN": {"on_each_member's_sign": {"agree": 3, "disagree": 0}, "on_each_pair's_order": {"agree": 3, "disagree": 0}, "mean_difference": 0.433, "mean_absolute_difference_as_percent_of_the_mean_size": 3.2, "mean_absolute_difference_in_changes_between_members_as_percent_of_their_mean_size": 4.4}, "LDA against r2SCAN": {"on_each_member's_sign": {"agree": 3, "disagree": 0}, "on_each_pair's_order": {"agree": 3, "disagree": 0}, "mean_difference": 4.03, "mean_absolute_difference_as_percent_of_the_mean_size": 29.7, "mean_absolute_difference_in_changes_between_members_as_percent_of_their_mean_size": 10.1}}}, {"quantity": "the narrowing of the gap in the repeated cell, in eV", "methods_and_checks": [{"for": ["−3% of normal strain", "+3% of normal strain"], "about": "Repeating the fault confines an edge that it doesn't bind, which lessens a narrowing or makes it negative. A lone fault has no such part. r²SCAN relaxed a member in the DFT code, with plane waves and PAW, and any other functional is a single point on that structure, scaled to its own volume but for HSE06 and TASK. Against 12 measured falls of an exciton's energy at stacking faults, HSE06's narrowing had a median error of 23% (0.03 eV). It was within 15% for six of seven faults in 4H-SiC and 78% too large for the (4,1) fault, and 31 to 52% too small in GaN, ZnO and GaAs. Other boundaries' levels weren't checked. Cells half as long again moved five narrowings by 0.02 eV (14%) on average, and more than doubled 3C-SiC's, which is polar. The effect of strain or of carriers hasn't been checked against measurements."}, {"for": ["none"], "about": "Repeating the fault confines an edge that it doesn't bind, which lessens a narrowing or makes it negative. A lone fault has no such part. r²SCAN relaxed a member in the DFT code, with plane waves and PAW, and any other functional is a single point on that structure, scaled to its own volume but for HSE06 and TASK. Against 12 measured falls of an exciton's energy at stacking faults, HSE06's narrowing had a median error of 23% (0.03 eV). It was within 15% for six of seven faults in 4H-SiC and 78% too large for the (4,1) fault, and 31 to 52% too small in GaN, ZnO and GaAs. Other boundaries' levels weren't checked. Cells half as long again moved five narrowings by 0.02 eV (14%) on average, and more than doubled 3C-SiC's, which is polar."}], "members": [{"member": "−3% of normal strain", "HSE06": -0.019, "r2SCAN": -0.02, "TASK": -0.021}, {"member": "none", "HSE06": -0.006, "r2SCAN": -0.007, "TASK": -0.009}, {"member": "+3% of normal strain", "HSE06": -0.003, "r2SCAN": -0.005, "TASK": -0.006}], "agreement": {"margin": 0.01, "all methods": {"on_each_member's_sign": {"agree": 1, "disagree": 0, "too_close_to_tell": 2}, "on_each_pair's_order": {"agree": 2, "disagree": 0, "too_close_to_tell": 1}}, "r2SCAN against HSE06": {"on_each_member's_sign": {"agree": 1, "disagree": 0, "too_close_to_tell": 2}, "on_each_pair's_order": {"agree": 2, "disagree": 0, "too_close_to_tell": 1}, "mean_difference": -0.00133, "mean_absolute_difference_as_percent_of_the_mean_size": null, "mean_absolute_difference_in_changes_between_members_as_percent_of_their_mean_size": 6.2}, "TASK against HSE06": {"on_each_member's_sign": {"agree": 1, "disagree": 0, "too_close_to_tell": 2}, "on_each_pair's_order": {"agree": 2, "disagree": 0, "too_close_to_tell": 1}, "mean_difference": -0.00267, "mean_absolute_difference_as_percent_of_the_mean_size": null, "mean_absolute_difference_in_changes_between_members_as_percent_of_their_mean_size": 6.2}}}]}